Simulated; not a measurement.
{"formula": "Ca8ZnSn2", "space_group": "C2/m", "property": "relaxed structure and formation energy", "method": {"name": "r²SCAN", "program": "dft", "known_error": "On alloys and other crystals with few anions or none in our tests, it missed measured formation enthalpies by 0.05 eV per atom and volumes by 1.5% on average. Its competing phases and elements may have used any of our builds. Put on one zero, their energies agreed within 0.13 meV per atom in nine of ten, but about one magnetic run in fifty ended in another state."}, "notes": ["A learned potential took the relaxation's first steps, and DFT finished it. No distortion of lower symmetry was looked for, except any that an order of spins or orbitals brings, so the crystal may be unstable against one.", "The values with spin–orbit coupling rest on a further run, with no atom moved and the spins started along c. All the others leave it out.", "The hull is built from a list of measured and predicted phases of these elements, in the same method. Most of those were relaxed by a learned potential and then loosely by DFT, which in a few left the potential's cell as it was.", "The states at the Fermi level are averaged over about 0.1 eV.", "A label such as Ca1 counts that element's sites, in the structure's order.", "The formation energy is relative to fcc Ca, hcp Zn and grey Sn.", "Our list of phases has no other structure of this formula, so none was compared.", "r²SCAN puts grey tin, the reference for Sn, about 0.1 eV per atom too far below white tin, the metal (against the real difference in Mehl et al., arXiv:2010.07168). So a metal's formation energy can be about 0.1 eV too high for each Sn atom, as our fit to measured intermetallics also finds, with a wide scatter. That changes its energy above the hull only where elemental Sn is a competing phase.", "r²SCAN can give a metal moments that are too large, or that the real one lacks, and can choose the wrong order."], "caution": "Some of these results are doubtful; see the notes after them.", "values": {"formation_energy_eV_per_atom": -0.423, "energy_above_hull_meV_per_atom": 42, "cohesive_energy_eV_per_atom": 2.66, "band_gap_eV": 0.0, "states_at_fermi_level_per_eV_per_atom": 0.4, "unenhanced_sommerfeld_coefficient_mJ_per_K2_per_mol_of_atoms": 0.95, "density_g_per_cm3": 2.89, "volume_Å3_per_atom": 32.59, "magnetic_order": "ferromagnetic", "kind_of_order_is_decided_in_this_method": false, "net_moment_μB_per_formula_unit": 1.09, "formation_energy_with_spin_orbit_eV_per_atom": -0.423, "band_gap_with_spin_orbit_eV": 0.0, "states_at_fermi_level_with_spin_orbit_per_eV_per_atom": 0.41, "dimensions_of_bonding": 3, "is_polar": false, "nearest_neighbours_Å": {"Ca–Zn": 3.13, "Ca–Sn": 3.18}, "neighbours": {"Ca1": "1 Zn at 3.20 Å, 2 Sn at 3.50 Å and 10 Ca at 3.61 to 4.15 Å", "Ca2": "1 Zn at 3.13 Å, 3 Sn (1 at 3.29 and 2 at 3.33 Å) and 7 Ca at 3.58 to 4.05 Å", "Ca3": "3 Sn (1 at 3.18 and 2 at 3.35 Å) and 6 Ca at 3.58 to 3.77 Å", "Ca4": "2 Zn at 3.18 Å, 1 Sn at 3.31 Å and 8 Ca (5 at 3.53 to 3.61 and 3 at 4.07 to 4.15 Å)", "Zn": "8 Ca (2 at 3.13, 4 at 3.18 and 2 at 3.20 Å) [cube]", "Sn": "9 Ca at 3.18 to 3.50 Å [1 more Ca at 4.17 Å]"}, "lowest_mixture_of_other_formulas": [{"formula": "Ca2Sn", "space_group": "Pnma", "share_of_atoms": 0.545, "formation_energy_eV_per_atom": -0.766, "structure_is_from": "the Materials Project"}, {"formula": "Ca2Zn", "space_group": "I4/mmm", "share_of_atoms": 0.273, "formation_energy_eV_per_atom": -0.171, "structure_is_by_analogy": true}, {"formula": "Ca", "share_of_atoms": 0.182}], "energy_above_that_mixture_meV_per_atom": 42}, "structure": {"cell": {"a": 19.348, "b": 5.286, "c": 7.322, "beta": 106.78}, "sites": [["Ca", "4i", 0.0942, 0, 0.4378], ["Ca", "4i", 0.1559, 0, 0.9535], ["Ca", "4i", 0.2927, 0, 0.7035], ["Ca", "4i", 0.4728, 0, 0.2099], ["Zn", "2a", 0, 0, 0], ["Sn", "4i", 0.3124, 0, 0.2864]], "relaxed_in": "r²SCAN", "before_relaxation": {"source": "a calculated one from the Alexandria database", "space_group": "C2/m", "cell": {"a": 18.913, "b": 5.39, "c": 7.409, "beta": 109.15}, "sites": [["Ca", "4i", 0.0971, 0, 0.4336], ["Ca", "4i", 0.1561, 0, 0.9465], ["Ca", "4i", 0.2988, 0, 0.715], ["Ca", "4i", 0.4766, 0, 0.2126], ["Zn", "2a", 0, 0, 0], ["Sn", "4i", 0.3155, 0, 0.2976]]}}, "notes_on_the_results": {"notes": ["The magnetic order is undecided, since the lowest states are too close to rank with confidence."]}, "run_times": {"relaxation_and_ground_state": ["The learned potential PET-MAD, first guess at the structure, which DFT may not use (11 atoms): 15 s on 4 vCPUs (AMD EPYC).", "r²SCAN single point, 2 runs (11 atoms): 16 s (120 k-points, light settings) and 35 s (36 k-points, spin-polarised) on 4 vCPUs (AMD EPYC).", "r²SCAN single point, 14 runs: from 12 s (11 atoms, 240 k-points) to 1.9 min (22 atoms, 144 k-points, spin-polarised) on 16 vCPUs (AMD EPYC), summing to 7.9 min.", "r²SCAN relaxation, 3 runs: from 21 s (11 atoms, 135 k-points, 7 steps) to 60 s (22 atoms, 60 k-points, spin-polarised, 6 steps) on 16 vCPUs (AMD EPYC), summing to 2.4 min.", "r²SCAN single point with band energies (11 atoms, 288 k-points, bands at 204 k-points, spin-polarised): 56 s on 16 vCPUs (AMD EPYC).", "r²SCAN single point with density of states (11 atoms, 64 k-points, 512-point k-mesh for the density of states, spin-polarised): 22 s on 16 vCPUs (AMD EPYC).", "r²SCAN+SOC single point with density of states (11 atoms, 64 k-points, 512-point k-mesh for the density of states): 1.8 min on 16 vCPUs (AMD EPYC).", "Together these used 3.6 vCPU-hours."]}}